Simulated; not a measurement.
{"formula": "Zr2CrSi2", "space_group": "C2/m", "property": "orbital make-up of the electronic states", "method": {"name": "r²SCAN, with Löwdin's projections of the states", "program": "our DFT code", "known_error": "In our tests on 61 crystals, our DFT code and VASP agreed within 0.05 eV on a centre and 1 point on a share nine times in ten, but another choice of orbitals often changes a share by 10 to 60% of itself, and typically moves a centre by 0.1 eV, or by 0.3 for an early metal's d and 0.7 for a metal's p."}, "notes": ["Our DFT code projects the states on free atoms' orbitals, made orthogonal by Löwdin's method, and our own script averages over energy, so counts and shares are approximate.", "A shell's centre is the mean energy of the middle 80% of its filled states, over all its element's atoms, and its marks are the means around their 10% and 90% points. Its count includes its share of the bonds, so a formally empty shell has one too.", "Energies are from the Fermi level, and states are counted down to −17 eV. A shell may have gaps between its marks, so its centre is a mean and needn't be a level. Weight in a distant band can pull a mark far out, and the centre too.", "Densities of states are of both spins, and are converged to about 5%, except beside narrow peaks and in dips. Those at the Fermi level are averaged over about 0.1 eV, so beside a steep edge they take in its tail.", "The rest of the states lies in shells that aren't named, such as most elements' outer s, or in no orbital, as between the atoms. Most metals' empty p shells aren't projected on, so their neighbours' counts and shares take in part of that weight.", "The remaining notes are on the crystal's structure and ground state.", "r²SCAN puts the magnetic metals Cr, Fe and Co too low in energy beside many of their compounds, so one that has been made can seem unstable, most of all where that element is among its competing phases.", "r²SCAN can give a metal moments that are too large, or that the real one lacks, and can choose the wrong order."], "values": {"filled_shells": {"Zr 4d": {"electrons_per_atom": 3.1, "centre_eV": -2.13, "lower_mark_eV": -5.9, "upper_mark_eV": -0.5}, "Cr 3d": {"electrons_per_atom": 5.1, "centre_eV": -2.11, "lower_mark_eV": -4.3, "upper_mark_eV": -0.7}, "Si 3p": {"electrons_per_atom": 3.0, "centre_eV": -3.35, "lower_mark_eV": -6.1, "upper_mark_eV": -1.4}}, "states_at_the_fermi_level_per_eV_per_atom": 0.41, "mean_states_per_eV_per_atom_in_ranges_from_the_fermi_level": {"−1.5 to 0 eV": 0.69, "−0.3 to 0 eV": 0.39, "0 to 0.3 eV": 0.49, "0 to 1.5 eV": 0.56}, "shares_at_the_fermi_level_percent": {"Zr 4d": 56, "Cr 3d": 27, "Si 3p": 8, "the rest": 9}, "states_at_the_fermi_level_per_eV_per_atom_of_its_element": {"Zr 4d": 0.58, "Cr 3d": 0.57, "Si 3p": 0.086}}, "structure": {"cell": {"a": 10.302, "b": 3.913, "c": 9.598, "beta": 118.12}, "sites": [["Zr", "4i", 0.0104, 0, 0.1801], ["Zr", "4i", 0.1907, 0, 0.6067], ["Cr", "4i", 0.2791, 0, 0.1311], ["Si", "4i", 0.368, 0, 0.9344], ["Si", "4i", 0.4828, 0, 0.616]], "relaxed_in": "r²SCAN", "starting_structure": "a calculated one from the Alexandria database"}, "ground_state": {"method": "r²SCAN", "program": "our DFT code", "energy_above_hull_meV_per_atom": 54, "magnetic_order": "antiferromagnetic"}, "notes_on_the_results": {"notes": ["Within 1.5 eV of the Fermi level the density of states, per eV and atom and averaged over about 0.1 eV, is highest (1.03) at −1.10 eV. Within 1.5 eV of the Fermi level it is lowest (0.35) at −0.10 eV."]}, "run_times": {"this_property": ["Our DFT code, r²SCAN single point with density of states (10 atoms, 10×10×10 k-mesh, 18×18×18 k-mesh for the density of states, spin-polarised): 10 min on 16 vCPUs (Intel Xeon)."]}}